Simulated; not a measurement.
{"formula": "LaCeO2I2", "space_group": "P4mm", "property": "magnetic ordering temperature, exchange couplings and magnons", "method": {"name": "r²SCAN+rVV10 fit to collinear orders' energies, with a classical Monte Carlo", "program": "The DFT code and UppASD 6.0.2", "known_error": "Our tests had too few crystals with such spins to give its error."}, "notes": ["These values belong to the calculated collinear order, which may well not be the real one, and another order would have others.", "The couplings are from the energies of collinear orders, with the relaxed crystal held. 14 runs were made, in cells of up to 24 atoms. The k-meshes have 32 to 75 points.", "The Curie–Weiss temperature is much rougher than an ordering temperature, and can have the wrong sign where couplings compete.", "With the same couplings, quantum spins S would have mean-field and Curie–Weiss temperatures (S + 1)/S times as large as these classical ones.", "The remaining notes are on the crystal's structure and ground state.", "r²SCAN leaves the 4f electron of trivalent Ce at the Fermi level, which can make an insulator a metal. A partly filled 4f shell has several states in r²SCAN, and a calculation can end in one that is up to 0.1 eV per atom above the lowest.", "Beside the open 4f shell of trivalent Ce, Eu or Yb, the gap in r²SCAN+rVV10 usually opens at the 4f levels, and was 4 to 8 times too narrow in our tests on five oxides.", "r²SCAN+rVV10 can choose the wrong magnetic order, or give one to a crystal that really has none."], "caution": "Some of these results are doubtful; see the notes after them.", "structure": {"cell": {"a": 4.131, "c": 9.124}, "sites": [["La", "1a", 0, 0, 0], ["Ce", "1b", 0.5, 0.5, 0.2581], ["O", "2c", 0.5, 0, 0.131], ["I", "1a", 0, 0, 0.461], ["I", "1b", 0.5, 0.5, 0.7951]], "relaxed_in": "r²SCAN+rVV10", "starting_structure": "a calculated one from the Open Quantum Materials Database"}, "values": {"curie_temperature_K": null}, "ground_state": {"method": "r²SCAN+rVV10", "program": "dft", "energy_above_hull_meV_per_atom": 1, "magnetic_order": "ferromagnetic", "kind_of_order_is_decided_in_this_method": false}, "notes_on_the_results": {"notes": ["Because of the f moments of Ce, none of the figures below is given as a value.", "They are fitted to E = −Σ J e·e over pairs of unit vectors, so a positive J favours parallel spins. There are 4 couplings, out to 9.1 Å, which take in those of longer bonds. Of the couplings, 1 is too small to tell from none, and taken as none. The fit misses the energies by 0.00 meV per spin, where those energies span 10 meV per spin. The spins are Ce 1.0 μB, by the orders' net moments. Spin–orbit coupling is left out, and the functional describes the f moments of Ce badly, so what follows may be far from the truth.", "The chief couplings in meV, each with the first atom's number of such neighbours: Ce–Ce +2.49 (4 at 4.13 Å), −1.27 (4 at 5.84 Å), −0.38 (4 at 8.26 Å).", "All of one atom's couplings add up to: Ce +3.36 meV.", "Cooled in UppASD, the model ends in a spiral or canted state, 0.81 meV per spin below this order. That gain is 32.6% of the cooled state's energy. In that state the Ce–Ce pairs at 4.13 Å that are parallel in this order have a mean cosine of +0.50, and the Ce–Ce pairs at 5.84 Å that are parallel in this order have a mean cosine of 0.00.", "In a classical Monte Carlo (UppASD) the cooled state orders at 3.9 K, against 19 K in mean field. That state isn't the collinear order that was calculated. In one direction its order has next to no stiffness, since its layers or chains are hardly coupled or since couplings cancel, and a lone layer or chain of such spins never quite orders. So the Monte Carlo's figure is only an estimate: the temperature at which the order spreads across the finite sample that was simulated, or across one of its layers. Whether and where the real crystal orders would depend on its anisotropy and on quantum fluctuations, which are left out. The Curie–Weiss temperature is +13 K for these classical spins.", "The remaining notes are on the crystal's structure and ground state.", "The magnetic order is undecided, since the lowest states are too close to rank with confidence."]}, "run_times": {"this_property": ["r²SCAN+rVV10 single point, 10 runs (12 atoms, spin-polarised): from 97 s (64 k-points) to 5.1 min (72 k-points) on 4 vCPUs (Intel Xeon), summing to 31 min.", "r²SCAN+rVV10 single point, 4 runs (24 atoms, spin-polarised): from 1.8 min (36 k-points) to 2.9 min (32 k-points) on 16 vCPUs, summing to 8.8 min.", "UppASD, classical Heisenberg Monte Carlo temperature scan with the model's ground state (1 spin and 6 couplings per cell, supercells of some thousands of spins): 40 s on 16 vCPUs (Intel Xeon).", "Together these used 4.6 vCPU-hours."]}}